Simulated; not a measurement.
{"formula": "MnPtZn2", "space_group": "Fm-3m", "property": "magnetocrystalline anisotropy and orbital moments", "method": {"name": "r²SCAN with spin–orbit coupling, by second variation with a local stand-in for r²SCAN's exchange–correlation kernel in the spins' response", "program": "dft", "known_error": "We haven't tested its orbital moments against measurements."}, "notes": ["Orbital moments are means over a site's atoms, within atomic spheres, in second variation, and positive where parallel to the atom's spin.", "The finest k-mesh has 729 points, with 44 empty bands and a smearing of 0.1 eV.", "The remaining notes are on the crystal's structure and ground state.", "r²SCAN can give a metal moments that are too large, or that the real one lacks, and can choose the wrong order."], "values": {"anisotropy_constant_MJ_per_m3": null, "spin_magnetisation_T": 0.8, "orbital_moments_μB": {"spins along a": {"Mn": 0.019, "Pt": 0.027}}}, "structure": {"cell": {"a": 6.083}, "sites": [["Mn", "4a", 0, 0, 0], ["Pt", "4b", 0.5, 0.5, 0.5], ["Zn", "8c", 0.25, 0.25, 0.25]], "relaxed_in": "r²SCAN", "starting_structure": "a calculated one from the Open Quantum Materials Database"}, "ground_state": {"method": "r²SCAN", "program": "dft", "energy_above_hull_meV_per_atom": 37, "magnetic_order": "ferromagnetic"}, "notes_on_the_results": {"notes": ["Spin–orbit coupling is added to the collinear state by second variation. In r²SCAN the spin moments within atomic spheres are Mn 3.90, Pt 0.09, Zn −0.04 μB.", "The crystal and its order are cubic, so to second order in the coupling no direction is favoured. The fourth-order constant that is left isn't calculated. In a metal it is usually some hundredths of a MJ/m³, but can be much more where an atom has a large orbital moment.", "The remaining notes are on the crystal's structure and ground state.", "The crystal lies 37 meV per atom above another structure of this formula, one from OQMD in space group Pmmn."]}, "run_times": {"this_property": ["r²SCAN single point with force-theorem magnetic anisotropy (4 atoms, 9×9×9 k-mesh, spin-polarised): 24 s on 4 vCPUs (Intel Xeon)."]}}